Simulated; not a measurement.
{"formula": "LaNiC2", "space_group": "Amm2", "property": "relaxed structure and ground state", "method": {"name": "r²SCAN0", "program": "dft", "in_general": "The crystal is relaxed with density functional theory in a plane-wave PAW code, using r²SCAN0, a hybrid of r²SCAN with a quarter of exact exchange, with spin. DFT starts from a learned potential's guess (PET-MAD or PET-OMat) where that lies near the starting structure, and from the starting structure too where the guess goes far. A few collinear magnetic orders are tried wherever a moment survives, and the relaxation keeps the starting symmetry unless such an order lowers it. All this is at 0 K, for perfectly ordered crystals, without zero-point energy, spin–orbit coupling, a Hubbard U or long-range dispersion forces. Here r²SCAN relaxes each crystal first and searches its magnetic orders. r²SCAN0 then relaxes it again on a coarser k-mesh, and its energy is corrected to the usual mesh by the change that r²SCAN shows between the two. In HSE06, where we tested it, that leaves an error of about 2 meV per atom in an insulator, and up to 20 in a metal. Where both functionals give a crystal no moments and a gap of over 0.15 eV, and r²SCAN shows that the coarser mesh displaces its structure, that is corrected in the same way.", "caveats": ["Elemental Ni's magnetic order and energy are in doubt, since its d orbitals have several states. In our tests in HSE06, a ferromagnet of lower symmetry lay 0.05 eV per atom below the cubic one that was compared."]}, "notes": ["r²SCAN0 began from r²SCAN's result, and ran on a coarser k-mesh. Its energy is corrected to the usual mesh by the change that r²SCAN shows between the two, which in a metal leaves it uncertain by 5 to 20 meV per atom.", "Elemental Ni's magnetic order and energy are in doubt, since its d orbitals have several states. In our tests in HSE06, a ferromagnet of lower symmetry lay 0.05 eV per atom below the cubic one that was compared."], "values": {"volume_Å3_per_atom": 13.79, "density_g_per_cm3": 6.67, "formation_energy_eV_per_atom": -0.331, "band_gap_eV": 0.0, "magnetic_order": "none"}, "structure": {"cell": {"a": 3.973, "b": 4.512, "c": 6.156}, "sites": [["La", "2a", 0, 0, 0], ["Ni", "2b", 0.5, 0, 0.3921], ["C", "4e", 0.5, 0.1486, 0.6964]], "relaxed_in": "r²SCAN0", "starting_structure": "a calculated one from the Materials Project", "before_relaxation": {"space_group": "Amm2", "cell": {"a": 3.997, "b": 4.539, "c": 6.119}, "sites": [["La", "2a", 0, 0, 0], ["Ni", "2b", 0.5, 0, 0.389], ["C", "4e", 0.5, 0.1496, 0.6991]]}}, "notes_on_the_results": {"notes": ["Relaxed LaNiC₂: space group Amm2, 4 atoms in the primitive cell, 13.79 Å³ per atom, 6.67 g/cm³", "Neighbours: La has 8 C at 2.81 Å, 6 Ni (4 at 3.08 and 2 at 3.13 Å) and 4 La at 3.82 Å. Ni has 4 C at 1.99 Å and 6 La (4 at 3.08 and 2 at 3.13 Å). C has 1 C at 1.34 Å, 2 Ni at 1.99 Å and 4 La at 2.81 Å. The shortest Ni–Ni distance is 3.82 Å.", "Formation energy: −0.331 eV per atom, from double hcp La (space group P6_3/mmc), fcc Ni (space group Fm-3m, antiferromagnetic in the lowest state that our search found in r²SCAN0, unlike the real metal) and graphite (space group P6_3/mmc).", "Magnetism: no moments. No lower state with moments came from a search in r²SCAN, or from a start with high spins in r²SCAN0.", "r²SCAN had relaxed the crystal to 13.91 Å³ per atom.", "Band gap (r²SCAN0): none, so it is a metal."]}, "run_times": {"this_calculation": ["r²SCAN single point, 11 runs: from 5 s (4 atoms, 576 k-points, light settings) to 20 s (4 atoms, 4,032 k-points) on 4 vCPUs (AMD EPYC), summing to 2.2 min.", "r²SCAN relaxation, 2 runs (4 atoms): 11 s (640 k-points, spin-polarised, 6 steps) and 15 s (4,032 k-points, 5 steps) on 16 vCPUs (AMD EPYC).", "r²SCAN0 single point, 3 runs (4 atoms, 384 k-points): from 2.0 min to 5.6 min (spin-polarised) on 16 vCPUs, summing to 11 min.", "r²SCAN0 relaxation (4 atoms, 384 k-points, 6 steps): 8.9 min on 16 vCPUs (AMD EPYC).", "Together these used 5.5 vCPU-hours."]}}